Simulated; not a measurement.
{"formula": "Tl3NbSe2S2", "space_group": "Fmm2", "property": "spin–orbit splittings at the band edges", "method": {"name": "r²SCAN with spin–orbit coupling", "program": "dft", "known_error": "In our tests on 11 semiconductors with no atom heavier than tellurium, r²SCAN's split-off energies were typically 5% under the measured ones (in Carrier and Wei, arXiv:cond-mat/0403409), while its gaps are usually too narrow, and its spin splittings have had only one test against measurement (Sakano et al., arXiv:1205.3005)."}, "notes": ["The bands, and so the gap, were made self-consistent with spin–orbit coupling, with no atom moved.", "Coordinates of k are in the reciprocal axes of the conventional cell.", "The remaining notes are on the crystal's structure and ground state.", "The gap in r²SCAN+rVV10 is typically 20 to 30% too narrow, by our tests.", "With spin–orbit coupling a gap in r²SCAN+rVV10 is usually too narrow, so it needn't be nearer the real one than the gap without."], "structure": {"cell": {"a": 10.596, "b": 11.299, "c": 7.79}, "sites": [["Tl", "4a", 0, 0, 0], ["Tl", "8b", 0.25, 0.25, 0.054], ["Nb", "4a", 0, 0, 0.5083], ["Se", "8c", 0, 0.1781, 0.3354], ["S", "8d", 0.1723, 0, 0.681]], "relaxed_in": "r²SCAN+rVV10", "starting_structure": "a calculated one, made by putting other elements into a structure from the Materials Project or the Crystallography Open Database and relaxing it with the learned potential PET-OMat"}, "values": {"r²SCAN_gap_without_the_coupling_eV": 1.91, "r²SCAN_gap_with_the_coupling_eV": 1.71, "valence_top_at": "near k = (0.97, 0, 0)", "conduction_bottom_at": "near k = (0.94, 0.92, 0)", "valence_spin_splitting_meV": 9, "valence_spin_splitting_coefficient_α_eV_Å": 0.29, "conduction_spin_splitting_meV": 46, "conduction_spin_splitting_coefficient_α_eV_Å": 0.51}, "ground_state": {"method": "r²SCAN+rVV10", "program": "dft", "energy_above_hull_meV_per_atom": 13, "magnetic_order": "none"}, "notes_on_the_results": {"notes": ["Without the coupling, neither edge is a threefold level that lies clear of the other bands, so no split-off energy is given.", "Spins at the valence edge: the band's two branches lie 9.4 meV apart. The edge lies 0.016 Å⁻¹ from the zone-boundary point k = (1, 0, 0), where time reversal makes them meet, and 1.3 meV higher than the band there. Near that point they part by 2αk, with a linear coefficient α of 0.29 eV Å along [1 0 0] and next to nothing across it. The spins keep mostly to one axis, along [0 1 0]. Their component along it makes up 99% of their squared length, with each direction of k weighted by its splitting squared. Rashba's pattern makes up 58% of the spins' squared length, with the same weights.", "Spins at the conduction edge: the band's two branches lie 46 meV apart. The edge lies 0.057 Å⁻¹ from the zone-boundary point k = (0, 0, 1), where time reversal makes them meet, and 13 meV lower than the band there. Near that point they part by 2αk, with a linear coefficient α of 0.51 eV Å along [1 0 0], 0.36 along [0 1 0], and next to nothing at right angles to both. The spins circle round the point at right angles to k, in Rashba's pattern. Their component along any one axis makes up at most 69% of their squared length, with each direction of k weighted by its splitting squared. Rashba's pattern makes up 96% of the spins' squared length, with the same weights."]}, "run_times": {"this_property": ["r²SCAN single point, 2 runs (8 atoms): 7 s (36 k-points) and 17 s (192 k-points) on 4 vCPUs.", "r²SCAN single point with band energies, 2 runs (8 atoms, 36 k-points): 16 s (bands at 15 k-points) and 23 s (bands at 57 k-points) on 4 vCPUs (Intel Xeon).", "r²SCAN+SOC single point with band energies (8 atoms, 36 k-points, with a search for the band edges over many further k-points): 24 s on 16 vCPUs (AMD EPYC).", "Together these used 11 vCPU-minutes."]}}